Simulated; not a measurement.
{"formula": "Mg(ClO3)2·6H2O", "space_group": "P2_1/c", "property": "refractive index and optical absorption", "method": {"name": "r²SCAN+rVV10 by independent particles, moved to HSE06's gap, without excitons, local fields, phonons or spin–orbit coupling", "program": "dft", "known_error": "In our tests on three crystals of molecules or rare-gas atoms the refractive index was 6 to 9% too high, partly because their relaxed cells are denser than the measured ones."}, "notes": ["Local fields, which are strong in a molecule or a molecular ion, would lower the index most along its bonds, and can halve the birefringence.", "The onsets rest on HSE06's gap, which is too narrow in such crystals, and leave out excitons, which lower a real edge and so take back much of that error, or reverse it. In our two tests, that gap lay 0.3 and 0.4 eV above the measured edge of absorption.", "Coordinates of k are in the reciprocal axes of the conventional cell.", "The remaining notes are on the crystal's structure and ground state.", "In a crystal of molecules, the gap in r²SCAN+rVV10 was typically 35 to 45% narrower than by G₀W₀ in our tests."], "values": {"refractive_index_at_long_wavelengths": 1.52, "electronic_permittivity": 2.32, "refractive_index_at_589_nm": 1.53, "refractive_index_at_589_nm_by_polarisation": {"at 9° from c": 1.46, "along b": 1.57, "nearly perpendicular to the bc plane": 1.57}, "birefringence_at_long_wavelengths": 0.11, "birefringence_at_589_nm": 0.115, "abbe_number": 63, "onset_of_direct_absorption_at_1_per_μm_eV": 7.52, "onset_above_band_gap_eV": 0.04, "onset_of_direct_absorption_at_10_per_μm_eV": 7.6, "direct_absorption_at_589_nm_per_μm": 0, "efficiency_of_an_ideal_solar_cell_0.5_μm_thick_by_direct_absorption_percent": 0.0}, "structure": {"cell": {"a": 6.281, "b": 6.448, "c": 13.424, "beta": 99.01}, "sites": [["Mg", "2a", 0, 0, 0], ["H", "4e", 0.0702, 0.089, 0.2031], ["H", "4e", 0.1688, 0.6483, 0.3439], ["H", "4e", 0.1758, 0.1651, 0.4214], ["H", "4e", 0.1647, 0.1114, 0.5337], ["H", "4e", 0.3484, 0.7094, 0.5854], ["H", "4e", 0.4161, 0.0266, 0.0786], ["Cl", "4e", 0.4766, 0.5527, 0.8018], ["O", "4e", 0.0412, 0.5716, 0.3553], ["O", "4e", 0.1054, 0.2023, 0.4785], ["O", "4e", 0.3, 0.3985, 0.8073], ["O", "4e", 0.313, 0.5782, 0.5508], ["O", "4e", 0.3205, 0.5417, 0.1447], ["O", "4e", 0.4301, 0.7645, 0.3631]], "relaxed_in": "r²SCAN+rVV10", "starting_structure": "a calculated one from the Materials Project"}, "ground_state": {"method": "r²SCAN+rVV10", "program": "dft", "energy_above_hull_meV_per_atom": 43, "magnetic_order": "none"}, "notes_on_the_results": {"notes": ["Every transition is moved up by 1.28 eV, which makes the least direct gap 7.48 eV, as in HSE06. That is also its band gap.", "The transition across r²SCAN+rVV10's least direct gap, at a point near k = (0.3, 0, −0.04), is weak: its Kane energy 2|p|²/m is 0.03 eV, as a mean over polarisations. The first transition at that point whose mean Kane energy is 1 eV or more lies 0.16 eV higher.", "Some polarisation reaches 1 per μm at 7.50 eV, and at 7.63 eV all of them do, a spread of 0.12 eV. The first polarisation lies at 3° from a and the last at 4° from c, 87° apart.", "Up to 14 eV, the mean ε₂, smoothed by 0.1 eV, has peaks of 3.1 at 8.1 eV, 3.2 at 10.5 eV and 1.2 at 11.6 eV."]}, "run_times": {"this_property": ["HSE06 single point with band energies (54 atoms, 12 k-points, bands at 7 k-points): 40 s on 16 vCPUs (Intel Xeon).", "r²SCAN+rVV10 single point with independent-particle optics (54 atoms, 36 k-points, 18-point k-mesh for the optics, 246 bands, k·p interpolation between the k-points): 22 s on 16 vCPUs (AMD EPYC).", "r²SCAN+rVV10 single point with independent-particle optics (54 atoms, 36 k-points, 1 k-point for the optics, 95 empty bands): 14 s on 16 vCPUs (AMD EPYC).", "Together these used 20 vCPU-minutes."]}}